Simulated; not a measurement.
{"formula": "ZnInAlTe3Se", "space_group": "P1", "property": "band gap", "method": {"name": "HSE06, without phonons or spin–orbit coupling, but for the values that name the coupling", "program": "dft", "known_error": "In our tests on 150 semiconductors to which it gave 1 to 4 eV, HSE06 missed the measured gap by 0.3 eV on average, and was up to about 1 eV too narrow in ionic ones."}, "notes": ["The change that spin–orbit coupling makes to the gap is from HSE06 made self-consistent with it.", "In our tests on 16 gaps under 4 eV, HSE06 with the coupling was 0.2 eV narrower than measured on average, and it can be 1 eV narrower in an ionic crystal.", "Coordinates of k are in the reciprocal axes of the conventional cell."], "structure": {"cell": {"a": 5.923, "b": 5.919, "c": 7.312, "alpha": 66.11, "beta": 66.42, "gamma": 89.5}, "sites": [["Zn", "1a", 0, 0, 0], ["In", "1a", 0.7546, 0.2362, 0.4863], ["Al", "1a", 0.5191, 0.4771, 0.0029], ["Te", "1a", 0.1608, 0.6351, 0.2533], ["Te", "1a", 0.3626, 0.401, 0.7401], ["Te", "1a", 0.9152, 0.8378, 0.7411], ["Se", "1a", 0.6182, 0.1055, 0.2369]], "relaxed_in": "r²SCAN+rVV10", "starting_structure": "a calculated one from the Open Quantum Materials Database"}, "values": {"band_gap_eV": 2.04, "gap_type": "indirect", "valence_top_at": "Γ", "conduction_bottom_at": "zone-boundary point k = (0, 0, 0.5)", "least_direct_gap_eV": 2.09, "least_direct_gap_at": "Γ", "band_gap_with_spin_orbit_eV": 1.82, "least_direct_gap_with_spin_orbit_eV": 1.85}, "ground_state": {"method": "r²SCAN+rVV10", "program": "dft", "energy_above_hull_meV_per_atom": 32, "band_gap_eV": 1.62, "band_gap_with_spin_orbit_eV": 1.42, "magnetic_order": "none"}, "run_times": {"this_property": ["HSE06 single point with band energies, 2 runs (7 atoms): 18 s (3×3×3 k-mesh, bands at 2 k-points) and 27 s (48 k-points, bands at 3 k-points) on 16 vCPUs (AMD EPYC).", "HSE06+SOC single point with band energies (7 atoms, 3×3×3 k-mesh, bands at 2 k-points): 3.3 min on 16 vCPUs (AMD EPYC).", "Together these used 65 vCPU-minutes."]}}